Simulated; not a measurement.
{"formula": "Hf2ZrNi4Sb4", "space_group": "I-42m", "property": "Seebeck coefficient against doping and temperature", "of": {"carriers": "electrons"}, "method": {"name": "Boltzmann equation at a constant relaxation time, on HSE06's bands with spin–orbit coupling, as our own script fitted them to its levels and r²SCAN's", "program": "The DFT code and BoltzTraP2 26.3.1", "known_error": "In our tests on 16 doped crystals with gaps under 1 eV in r²SCAN, it missed 66 measured coefficients by 20 μV/K in the median, and nine in ten by under 70."}, "notes": ["BoltzTraP2 interpolated the bands from 381 k-points that symmetry leaves distinct, and misses further points near the edges by about 3 meV.", "In an intermetallic compound of a transition metal, HSE06 can make the gap far too wide.", "Each mass is that of one parabolic band with as many electrons and the same conductivity or Seebeck coefficient. Those are of the electrons alone, and count the undoped crystal's own among them.", "The values without an axis are for grains of all orientations side by side.", "While one sign of carrier conducts, the coefficient depends on how the relaxation time changes with energy, and not on its length. The second set of values has scattering in proportion to the density of states, which in doped crystals missed measurements by more, nearly always falling short, and sometimes had the wrong sign.", "Doping only moves the Fermi level in the static crystal's bands, which is crude at 10²¹ per cm³. Phonon drag and polarons are left out, and whether the crystal can be so doped or so heated isn't calculated."], "caution": "Some of these results are doubtful; see the notes after them.", "values": {"net_doping_per_cm3": [1e+18, 1e+19, 1e+20, 1e+21], "seebeck_coefficient_microvolt_per_K": {"300 K": [-541, -345, -165, -48], "600 K": [-637, -442, -250, -95], "900 K": [-257, -482, -304, -133]}, "seebeck_coefficient_with_scattering_by_density_of_states_microvolt_per_K": {"300 K": [-484, -289, -120, -15], "600 K": [-579, -383, -194, -45], "900 K": [-353, -426, -242, -77]}, "seebeck_coefficient_by_axis_microvolt_per_K": {"a": {"300 K": [-566, -369, -183, -54], "600 K": [-657, -463, -269, -106], "900 K": [-138, -493, -323, -146]}, "c": {"300 K": [-525, -328, -150, -39], "600 K": [-619, -422, -231, -79], "900 K": [-440, -469, -282, -114]}}, "conductivity_over_relaxation_time_1e18_per_ohm_m_s": {"300 K": [0.042, 0.42, 4.2, 42], "600 K": [0.042, 0.42, 4.2, 41], "900 K": [0.1, 0.42, 4.1, 39]}, "conductivity_over_relaxation_time_by_axis_1e18_per_ohm_m_s": {"a": {"300 K": [0.025, 0.25, 2.8, 36], "600 K": [0.03, 0.3, 3.1, 36], "900 K": [0.093, 0.34, 3.3, 35]}, "c": {"300 K": [0.076, 0.75, 7.0, 54], "600 K": [0.066, 0.66, 6.4, 51], "900 K": [0.12, 0.6, 5.7, 47]}}, "undoped_seebeck_coefficient_microvolt_per_K": {"600 K": 10, "900 K": -26}, "undoped_seebeck_coefficient_with_scattering_by_density_of_states_microvolt_per_K": {"600 K": -219, "900 K": -192}, "undoped_seebeck_coefficient_by_axis_microvolt_per_K": {"a": {"600 K": 270, "900 K": 113}, "c": {"600 K": -511, "900 K": -298}}, "undoped_conductivity_over_relaxation_time_1e18_per_ohm_m_s": {"600 K": 0.0029, "900 K": 0.092}, "undoped_conductivity_over_relaxation_time_by_axis_1e18_per_ohm_m_s": {"a": {"600 K": 0.0029, "900 K": 0.091}, "c": {"600 K": 0.0029, "900 K": 0.093}}, "undoped_carriers_of_each_sign_per_cm3": {"600 K": 3.5e+16, "900 K": 1.2e+18}, "fermi_level_above_the_conduction_band_bottom_eV": {"300 K": [-0.1, -0.03, 0.04, 0.24], "600 K": [-0.25, -0.13, 0.0, 0.22], "900 K": [-0.38, -0.24, -0.06, 0.2]}, "conductivity_mass_in_electron_masses": {"300 K": [0.68, 0.68, 0.67, 0.67], "600 K": [0.67, 0.67, 0.67, 0.69], "900 K": [0.68, 0.68, 0.68, 0.72]}, "seebeck_mass_in_electron_masses": {"300 K": [1.4, 1.5, 1.5, 1.6], "600 K": [1.5, 1.6, 1.6, 1.7], "900 K": [1.6, 1.6, 1.6, 1.7]}, "highest_power_factor_over_relaxation_time_1e10_W_per_m_K2_s": {"300 K": 12, "600 K": 37, "900 K": 69}, "doping_at_that_power_factor_per_cm3": {"300 K": 3e+20, "600 K": 6e+20, "900 K": 1e+21}, "seebeck_coefficient_at_that_power_factor_microvolt_per_K": {"300 K": -108, "600 K": -121, "900 K": -133}, "gap_of_these_bands_eV": 0.87}, "structure": {"cell": {"a": 6.053, "c": 11.943}, "sites": [["Hf", "4d", 0, 0.5, 0.25], ["Zr", "2a", 0, 0, 0], ["Ni", "8i", 0.2399, 0.2399, 0.1298], ["Sb", "4c", 0, 0.5, 0], ["Sb", "4e", 0, 0, 0.2631]], "relaxed_in": "r²SCAN", "starting_structure": "a calculated one from the Open Quantum Materials Database"}, "ground_state": {"method": "r²SCAN", "program": "dft", "energy_above_hull_meV_per_atom": 0, "magnetic_order": "none"}, "notes_on_the_results": {"notes": ["The bands are r²SCAN's, corrected by a fit to HSE06's own levels at 47 k-points. Near the edges the fit misses a point that is left out of it by about 15 meV, on average.", "The bands have a gap of 0.87 eV, against a gap of 0.80 eV in r²SCAN with spin–orbit coupling. HSE06 was made self-consistent on a thin k-mesh, which can widen a narrow gap by about 0.05 eV.", "Within 0.3 eV of their bottom, the conduction bands have minima at the zone-boundary point k = (0, 0, 1) (one valley), at the zone-boundary point k = (0, 0, 1) (one valley, 0.03 eV higher) and at the zone-boundary point k = (0, 0, 1) (one valley, 0.07 eV higher). Here k is in the reciprocal axes of the conventional cell. Near the valence band's top the fit misses one of HSE06's own levels by 37 meV. Valleys with a barrier of under 15 meV between them count as one.", "The undoped crystal's own electrons and holes change the coefficient by 10 μV/K or more up to 10¹⁹ per cm³ at 900 K, and the second set's often at heavier doping and lower temperature too. Those values hang on the gap, and on giving electrons and holes the same relaxation time.", "The undoped values hang on the gap, and the coefficient above all on the assumption that electrons and holes have the same relaxation time. At 600 K the two sets disagree even in its sign, so the bands alone don't settle it. At 600 K they hold only for a perfect crystal, since a real one's defects can outnumber so few carriers. At 300 K the gap is too wide for the sums to give them.", "The highest power factor is sought among the dopings of 10¹⁷ to 10²¹ per cm³ that give the coefficient the carriers' own sign, and leave the Fermi level within 0.5 eV of the gap. At 900 K it is still rising at one of those limits.", "The remaining notes are on the crystal's structure and ground state.", "Without spin–orbit coupling, a narrow gap in r²SCAN of a compound of Sb, Te, Hg or Tl can be too wide as well as too narrow."]}, "run_times": {"this_property": ["r²SCAN+SOC single point with band energies, 10 runs (11 atoms, 5×5×5 k-mesh): from 23 s (bands at 5 k-points) to 56 s (bands at 61 k-points) on 16 vCPUs (AMD EPYC), summing to 7.0 min.", "Gaussian-process model of a hybrid's correction to the bands, 4 runs: 2 to 4 s each on 4 vCPUs (AMD EPYC), summing to 13 s.", "HSE06+SOC single point with band energies, 4 runs (11 atoms, 16 k-points, light settings): from 3.2 min (bands at 9 k-points) to 4.1 min (bands at 12 k-points) on 16 vCPUs (AMD EPYC), summing to 15 min.", "BoltzTraP2, band interpolation and Boltzmann transport (11 atoms, 18 bands, 381 irreducible k-points): 17 s on 4 vCPUs (AMD EPYC).", "BoltzTraP2, band interpolation and search for valleys (11 atoms, 18 bands, 381 irreducible k-points): 19 s on 4 vCPUs (AMD EPYC).", "Together these used 5.9 vCPU-hours."]}}